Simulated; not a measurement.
{"property": "core-level binding energies and their shifts (XPS)", "surface": "bare Si(100), with buckled dimers (p(2×2))", "species": "GeCl4 (germanium tetrachloride), after a reaction on the surface. It is split into Cl2Ge (bonded to the surface's Si) and 2 × Cl (bonded to the surface's Si). Within the adsorbate 2 Ge–Cl bonds opened.", "structure_from": "r²SCAN+rVV10 in our DFT code relaxed it, after a search with a learned potential. That search was for the whole adsorbate and met this product on the way, so other products may lie lower, and the barrier to it wasn't calculated. In that functional it lies at -4.94 eV from the clean slab and the free adsorbate.", "series": ["Core levels of the products of the adsorption of the compounds MCl4 on bare Si(100), with buckled dimers (p(2×2)), changing the central atom M", "Core levels of the products of the adsorption of GeCl4 on Si(100), changing how the surface is ended"], "slab": "The slab was cut from the bulk crystal, with 7 atomic layers and an H-capped back. The lowest 2 layers and their H are held. Here its cell has 56 Si, 16 H, Ge and 4 Cl in all, on 1.18 nm², which makes 0.85 of the added species per nm². The p(2×2) buckling stands in for the real face's closely related c(4×2).", "definition": "A binding energy is the energy that takes one electron out of that atom's core shell, with the other electrons relaxed and the nuclei held, as in the main line of an X-ray photoelectron spectrum (XPS). It counts from the clean face's vacuum level, with the substrate's own lines held where they are on the clean face, as spectra are aligned in practice. A measured spectrum counts from the sample's Fermi level, and so lies several eV lower, so it's the distances between the lines here, the substrate's included, that compare with one. A shift is this line less the other, so that a positive one is a higher binding energy. Its initial-state part is the change in the depth of the shell's Kohn–Sham level without a hole, and its final-state part is the rest, which is negative where the hole is better screened. Satellites, multiplets and vibrations are left out.", "method": "Plane-wave PAW DFT in VASP 6.6.1, in r²SCAN, HSE06 and PBEsol, all on that one structure, with a cutoff of 450 eV, real-space projectors, Gaussian smearing of 0.05 eV, a shifted 2×2 mesh, and the Coulomb kernel cut off across the vacuum. The PAW files are Si_GW, H, Ge_d and Cl_GW. Each energy is the difference of two self-consistent total energies, with and without the hole (ΔSCF). The hole is spherical and has no spin, and the rest of the core is frozen. The runs have no spin. The electron leaves the slab. Our own classical correction turns the thin slab, with a hole in every cell, into a thick solid with one hole. It treats the hole as a charge in a layered dielectric (after Komsa and Pasquarello, Phys. Rev. Lett. 110, 095505, 2013), whose permittivity is the slab's own answer to a field in r²SCAN. With a hole the bands' fillings are held, with few or no empty bands, so VASP's warnings of too few bands and of their order are expected. The energy is minimised until a step gains under 3 meV, or for at most 16 steps (twice, if those still gain over 30), in PBEsol from the ground state's orbitals, and then in each other functional from the last one's. That aims at the state which grows out of the ground state, though where the hole pulls an empty level down, electrons can drift into it. Ge's 3d shell is in the valence, so a hole in its 3p shell stands in for one in 3d. HSE06 took one point of that mesh, plus r²SCAN's change from there to the whole mesh. Charges are Bader's, from critic2, and count the hole's own. They're only a rough guide to a shift, since a hole makes its atom's basin swell, and the border between two atoms of one element moves easily. So a species' gain of Bader electrons overstates what the hole draws from the slab, most of all where its atom is bonded to the surface. A bond here is a distance within about 0.4 Å of the sum of two covalent radii.", "scale": "The calculation gives only differences, so each functional is made to match one measured line of each element, which no shift depends on: Ge 3d5/2 at 36.85 eV in GeH4 gas (our estimate from the unresolved doublet's 36.9 eV in Perry and Jolly, 1973, on a later calibration); Cl 2p3/2 at 207.39 eV in HCl gas (as given by Beach, 1985); Si 2p3/2 at 107.1 eV in SiH4 gas (our estimate from the 107.3 eV that Ozaki et al., 2016 give for Si 2p, which we take for the doublet's centre).", "known_errors": "Our lab check was on bare and ended faces of Si, Ge, diamond and SiC, small organic molecules on Si and Ge, and bare III–V faces. r²SCAN missed 31 measured shifts between two lines of one element in one sample by 0.12 eV on average, or 25% of their mean size (HSE06 by 0.12 eV and PBEsol by 0.14 eV), and by 0.6 at most, and had the right sign in 24 of the 25 of 0.2 eV or more. It missed 6 distances between lines of unlike elements by 0.17 eV on average, or 0.06% (HSE06 by 0.16 eV and PBEsol by 0.24 eV), and by 0.3 at most. In a change of those from one species or surface to another it missed by 0.23 eV, or 25% of the changes' mean size. That met our own marks. It had no case like this one, with such a species on this sort of substrate, so these values' errors may be larger. On the molecules by which we chose the PAW files, r²SCAN's shifts differed on average from those of all-electron PySCF, whose whole core relaxes, by 0.04 eV for Ge (1%; 5 molecules; 0.10 eV in the final-state part alone), 0.09 eV for Cl (3%; 7 molecules; 0.03 eV in the final-state part alone) and 0.18 eV for Si (7%; 6 molecules; 0.11 eV in the final-state part alone). In tests on a few insulators and semiconductors, a line moved by 0.03 eV on average and 0.16 at most with the holes twice as far apart, at the same coverage (21 holes, in PBEsol); by 0.03 eV on average and 0.10 at most with a thicker slab (9 holes, in PBEsol); by 0.01 eV on average and 0.08 at most with a finer k-mesh (15 holes, in PBEsol); by 0.03 eV on average and 0.13 at most with a cutoff of 600 eV and exact projectors (9 holes, in r²SCAN). No shift of a surface species from a free molecule was checked against measurements, and such a one also has the error of the face's vacuum level. The lines are for this coverage, and include the field of the species in the other cells. In three PBEsol tests outside metals, a quarter of the coverage moved a line by 0.14 to 0.37 eV, or 14 to 27% of the species' change to the vacuum level. A line also depends on its structure: bonds 0.02 Å shorter moved one molecule's Hf 4f by 0.22 eV.", "substrate": {"about": "Its own lines are of a hole on one atom near the clean slab's middle, which is only 4 Å under its outermost atoms, moved by their initial-state shifts to the mean of that element's atoms there.", "binding_energy_eV": {"Si 2p3/2": {"r²SCAN": 104.24, "HSE06": 104.29, "PBEsol": 104.34}}, "standard_deviation_of_those_atoms'_levels_in_r²SCAN_eV": {"Si": 0.17}, "electronic_permittivity_in_the_slab's_middle_in_r²SCAN": 12.2, "change_of_the_vacuum_level_from_the_clean_face's_in_r²SCAN_eV": -0.17}, "lines": [{"line": "Ge 3d5/2", "atom": "Ge1", "which_is": "Ge in Cl2Ge, bonded to 2 Cl, and to Si of the surface", "atoms_like_it_with_itself": 1, "bond_lengths_ang": {"Cl": [2.47, 2.54], "surface Si": [2.49]}, "height_over_the_clean_face's_outermost_heavy_atom_ang": 2.1, "doubt": "Its energy was slow to settle, probably as electrons drifted into a level that the hole pulls down. So every functional's value may include some or all of that transfer, and a measured line may be split, or lie higher. ", "binding_energy_eV": {"r²SCAN": 35.7, "HSE06": 35.97, "PBEsol": 35.64}, "shifts": [{"from": "free GeCl4's Ge bonded to 4 Cl", "eV": {"r²SCAN": -3.72, "HSE06": -3.55, "PBEsol": -3.61}, "initial-state_part_in_r²SCAN_eV": -1.33, "final-state_part_in_r²SCAN_eV": -2.39}], "in_r²SCAN": {"bader_charge_without_and_with_the_hole_e": [0.66, 0.52], "species'_gain_of_bader_electrons_with_the_hole": 0.85, "correction_for_the_hole's_images_already_included_eV": 2.45}}, {"line": "Cl 2p3/2", "atom": "Cl2", "which_is": "Cl, bonded to Si of the surface", "atoms_like_it_with_itself": 2, "bond_lengths_ang": {"surface Si": [2.08]}, "height_over_the_clean_face's_outermost_heavy_atom_ang": 1.7, "binding_energy_eV": {"r²SCAN": 204.2, "HSE06": 204.15, "PBEsol": 204.12}, "shifts": [{"from": "free GeCl4's Cl bonded to Ge", "eV": {"r²SCAN": -2.32, "HSE06": -2.39, "PBEsol": -2.39}, "initial-state_part_in_r²SCAN_eV": -0.44, "final-state_part_in_r²SCAN_eV": -1.88}], "in_r²SCAN": {"bader_charge_without_and_with_the_hole_e": [-0.76, -0.03], "species'_gain_of_bader_electrons_with_the_hole": 0.17, "correction_for_the_hole's_images_already_included_eV": 2.61}}, {"line": "Cl 2p3/2", "atom": "Cl3", "which_is": "Cl in Cl2Ge, bonded to Ge, and to Si of the surface", "atoms_like_it_with_itself": 2, "bond_lengths_ang": {"Ge": [2.47], "surface Si": [2.31]}, "height_over_the_clean_face's_outermost_heavy_atom_ang": 1.7, "binding_energy_eV": {"r²SCAN": 204.56, "HSE06": 204.49, "PBEsol": 204.48}, "shifts": [{"from": "free GeCl4's Cl bonded to Ge", "eV": {"r²SCAN": -1.96, "HSE06": -2.04, "PBEsol": -2.03}, "initial-state_part_in_r²SCAN_eV": 0.47, "final-state_part_in_r²SCAN_eV": -2.43}], "in_r²SCAN": {"bader_charge_without_and_with_the_hole_e": [-0.65, -0.03], "species'_gain_of_bader_electrons_with_the_hole": 0.31, "range_of_the_like_atoms'_initial-state_shifts_from_this_one_eV": [0.0, 0.12], "correction_for_the_hole's_images_already_included_eV": 2.58}}, {"line": "Si 2p3/2", "atom": "Si4", "which_is": "surface Si bonded to 3 Si, and to Cl of the species", "atoms_like_it_with_itself": 4, "bond_lengths_ang": {"Si": [2.35, 2.4, 2.41], "species Cl": [2.31]}, "height_over_the_clean_face's_outermost_heavy_atom_ang": -0.4, "binding_energy_eV": {"r²SCAN": 105.02, "HSE06": 105.13, "PBEsol": 105.04}, "shifts": [{"from": "the substrate's own line", "eV": {"r²SCAN": 0.77, "HSE06": 0.84, "PBEsol": 0.7}, "initial-state_part_in_r²SCAN_eV": 0.76, "final-state_part_in_r²SCAN_eV": 0.01}], "in_r²SCAN": {"bader_charge_without_and_with_the_hole_e": [0.24, -0.7], "range_of_the_like_atoms'_initial-state_shifts_from_this_one_eV": [-0.01, 0.15], "correction_for_the_hole's_images_already_included_eV": 2.38}}, {"line": "Si 2p3/2", "atom": "Si5", "which_is": "surface Si bonded to 3 Si, and to Ge of the species", "atoms_like_it_with_itself": 1, "bond_lengths_ang": {"Si": [2.33, 2.35, 2.37], "species Ge": [2.49]}, "height_over_the_clean_face's_outermost_heavy_atom_ang": -0.4, "binding_energy_eV": {"r²SCAN": 104.2, "HSE06": 104.27, "PBEsol": 104.3}, "shifts": [{"from": "the substrate's own line", "eV": {"r²SCAN": -0.04, "HSE06": -0.03, "PBEsol": -0.04}, "initial-state_part_in_r²SCAN_eV": -0.07, "final-state_part_in_r²SCAN_eV": 0.03}], "in_r²SCAN": {"bader_charge_without_and_with_the_hole_e": [-0.05, -1.3], "correction_for_the_hole's_images_already_included_eV": 2.44}}], "agreement_of_the_functionals": {"shifts_whose_sign_they_agree_on": 4, "shifts_whose_sign_they_disagree_on": 0, "other_shifts_within_0.1_eV_of_zero_in_one_or_more": 1, "their_mean_span": "0.09 eV, or 5% of the shifts' mean size"}, "clean_face's_top_atoms'_binding_energies_in_r²SCAN_eV": ["Si bonded to 3 Si, 0.0 Å deep: 103.74", "Si bonded to 4 Si, 1.5 Å deep: 104.27", "Si bonded to 3 Si, 0.7 Å deep: 104.46"], "structure": {"about": "In Å, with z along the outward normal. The atoms with lines are numbered, and the rest of the species and the slab's nearest atoms follow.", "cell_ang": [[10.872, 0.0, 0.0], [0.0, 10.872, 0.0], [0.0, 0.0, 22.0]], "atoms": ["Ge1 0.00 0.00 0.00", "Cl2 -2.57 -3.48 -0.38", "Cl3 1.98 1.44 -0.37", "Si4 2.04 2.47 -2.44", "Si5 -0.36 -0.36 -2.44", "Cl -1.97 1.58 -0.29", "Cl -5.37 -0.87 -0.38", "Si -4.85 -1.38 -2.33", "Si -3.14 -3.10 -2.34", "Si -2.02 1.33 -2.51", "Si 1.35 0.61 -3.69", "Si -1.36 -2.17 -3.56", "Si 4.06 3.33 -3.40", "Si 0.41 4.18 -2.01", "Si 2.77 4.55 -4.97", "Si 0.02 1.91 -5.10", "Si -1.14 3.24 -3.55", "Si -2.65 -0.84 -5.02", "Si 1.38 5.77 -3.48"]}, "run_times": ["the ground state of a slab in VASP, in PBEsol and then r²SCAN, with its answer to a field (77 atoms): 424 s on 16 vCPUs (AMD EPYC).", "the ground state of a slab in VASP, in PBEsol and then r²SCAN and then HSE06 (77 atoms): 358 s on 16 vCPUs (Intel Xeon).", "a core hole of a slab in VASP, in PBEsol and then r²SCAN, 5 runs (77 atoms): 195 to 403 s each on 16 vCPUs (AMD EPYC).", "a core hole of a slab in VASP, in PBEsol and then r²SCAN and then HSE06, 5 runs (77 atoms): 250 to 461 s each on 16 vCPUs (AMD EPYC, Intel Xeon)."]}